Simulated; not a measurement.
{"formula": "Sr2Ag3Zn", "space_group": "Fmmm", "property": "orbital make-up of the electronic states", "method": {"name": "r²SCAN, with Löwdin's projections of the states", "program": "our DFT code", "known_error": "In our tests on 61 crystals, our DFT code and VASP agreed within 0.05 eV on a centre and 1 point on a share nine times in ten, but another choice of orbitals often changes a share by 10 to 60% of itself, and typically moves a centre by 0.1 eV, or by 0.3 for an early metal's d and 0.7 for a metal's p."}, "notes": ["Our DFT code projects the states on free atoms' orbitals, made orthogonal by Löwdin's method, and our own script averages over energy, so counts and shares are approximate.", "A shell's centre is the mean energy of the middle 80% of its filled states, over all its element's atoms, and its marks are the means around their 10% and 90% points. Its count includes its share of the bonds, so a formally empty shell has one too.", "In our tests against measurement (in arXiv:1505.05245 and arXiv:2007.11150), r²SCAN put the d states of Zn and Cd 1.6 to 3.2 eV too high.", "Energies are from the Fermi level, and states are counted down to −12 eV, or −17 for Zn 3d. A shell may have gaps between its marks, so its centre is a mean and needn't be a level. Weight in a distant band can pull a mark far out, and the centre too.", "Densities of states are of both spins, and are converged to about 5%, except beside narrow peaks and in dips. Those at the Fermi level are averaged over about 0.1 eV, so beside a steep edge they take in its tail.", "The empty d shell of Sr is projected on for the shares, and not for the counts.", "The d shell of Sr is wide enough to take in part of the neighbours' states, so its weight at the Fermi level can be too high."], "caution": "Some of these results are doubtful; see the notes after them.", "values": {"filled_shells": {"Ag 4d": {"electrons_per_atom": 9.9, "centre_eV": -5.03, "lower_mark_eV": -5.7, "upper_mark_eV": -4.3}, "Zn 3d": {"electrons_per_atom": 10.0, "centre_eV": -7.57, "lower_mark_eV": -7.6, "upper_mark_eV": -7.4}}, "states_at_the_fermi_level_per_eV_per_atom": 0.5, "mean_states_per_eV_per_atom_in_ranges_from_the_fermi_level": {"−1.5 to 0 eV": 0.33, "−0.3 to 0 eV": 0.43, "0 to 0.3 eV": 0.57, "0 to 1.5 eV": 0.64}, "shares_at_the_fermi_level_percent": {"Sr 4d": 40, "Ag 4d": 3, "the rest": 57}, "states_at_the_fermi_level_per_eV_per_atom_of_its_element": {"Sr 4d": 0.6, "Ag 4d": 0.03, "Zn 3d": 0.005}}, "structure": {"cell": {"a": 8.366, "b": 9.372, "c": 16.138}, "sites": [["Sr", "8f", 0.25, 0.25, 0.25], ["Sr", "8g", 0.2473, 0, 0], ["Ag", "8i", 0, 0, 0.1708], ["Ag", "16m", 0, 0.2426, 0.4142], ["Zn", "8i", 0, 0, 0.3332]], "relaxed_in": "r²SCAN", "starting_structure": "a calculated one from the Alexandria database"}, "ground_state": {"method": "r²SCAN", "program": "our DFT code", "energy_above_hull_meV_per_atom": 14, "magnetic_order": "none"}, "notes_on_the_results": {"notes": ["Within 1.5 eV of the Fermi level the density of states, per eV and atom and averaged over about 0.1 eV, is highest (0.70) at +0.90 eV. Within 1.5 eV of the Fermi level it is lowest (0.26) at −0.75 eV.", "The rest of the states lies in shells that aren't named, such as most elements' outer s, or in no orbital, as between the atoms. At the Fermi level it is so large that the named shells are a poor description. Most metals' empty p shells aren't projected on, so their neighbours' counts and shares take in part of that weight."]}, "run_times": {"this_property": ["Our DFT code, r²SCAN single point with density of states, 2 runs (12 atoms, 6×6×6 k-mesh, 11×11×11 k-mesh for the density of states): 43 to 50 s each on 16 vCPUs (AMD EPYC).", "Of these, the runs added for the analysis of the shells (methods run: r²SCAN) used 13 vCPU-minutes.", "Of these, the runs added for the analysis of the Fermi level (methods run: r²SCAN) used 11 vCPU-minutes.", "A calculation may also rest on runs that weren't added for it."]}}